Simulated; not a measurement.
{"series": "Ir(CH2CHCH2)3* → Ir(CH2CHCH2)2(CH2CCH2)* + H* on Ir(211)", "what_changes": "the layer that covers the face", "about": "These values are gathered from the members' own records, and the series may have further members that aren't given here. A pair of members is compared in the methods that have both. The methods disagree on it if two put it in opposite orders, each by more than any stated margin, and it's otherwise too close to tell if one is within that margin. Signs are counted likewise. A percentage is null where the mean size is within the margin. Agreement between methods doesn't show that they're right.", "quantities": [{"quantity": "the top above the free molecule, in eV", "methods_and_checks": ["Plane-wave PAW DFT. rev-vdW-DF2 made the structures and vibrations, from starts that learned potentials proposed, and r²SCAN+rVV10, optB88-vdW and RPBE are single points on those structures. optB88-vdW is close kin to rev-vdW-DF2, so their agreement shows little. RPBE has no dispersion, so it binds large fragments too weakly, to the slab and to each other. A star marks what is adsorbed. Energies are electronic, with no zero-point energy unless they say so. PET-MAD ran with D3 dispersion. A covered cell keeps its whole layer, and no barrier to getting through that is counted. Against 15 barriers of small molecules on Ru, Rh, Ir and NiAl, derived from measurements (three are those of functionals that match molecular beams, one of them RPBE), the mean absolute error was 0.41 eV (46% of the mean size) in rev-vdW-DF2, 0.50 (55%) in r²SCAN+rVV10, 0.35 (39%) in optB88-vdW and 0.16 (18%) in RPBE. On average rev-vdW-DF2 put the 7 from the gas 0.56 eV (77%) too low, the 5 splittings on the surface 0.29 eV (31%) too low and the 3 recombinations 0.28 eV (22%) too high. In rev-vdW-DF2, 29 differences between them of over 0.2 eV (0.87 on average) were 58% off, and 86% had the right sign. So rev-vdW-DF2 missed our pass mark (0.2 eV and 25%, with differences under 50% off and 85% right in sign). RPBE met it. Trends between faces are barely tested. No measured case had a halogen, a precursor or a large ligand, or was on Mo or a silicide. That check is of clean faces. Among spectators only two values were checked, water's binding among O on Ru and CO's barrier to burning among O on Rh (with 0.44 of a layer, against the measured 0.5), and the mean absolute error was 0.18 eV (20% of the mean size) in rev-vdW-DF2, 0.33 (37%) in r²SCAN+rVV10, 0.18 (21%) in optB88-vdW and 0.27 (30%) in RPBE. These are too few for a pass."], "members": [{"member": "none", "rev-vdW-DF2": -4.3, "r²SCAN+rVV10": -5.13, "optB88-vdW": -3.97, "RPBE": -1.39}, {"member": "CH2CHCH2*, 4 in the cell, or 2.2 a nm²", "rev-vdW-DF2": -1.91, "r²SCAN+rVV10": -2.41, "optB88-vdW": -1.76, "RPBE": 2.04}, {"member": "H*, 10 in the cell, or 5.5 a nm²", "note": "Its own record lists doubts.", "rev-vdW-DF2": -2.94, "r²SCAN+rVV10": -3.54, "optB88-vdW": -2.71, "RPBE": 0.18}, {"member": "CO*, 14 in the cell, or 7.7 a nm²", "note": "Its own record lists doubts.", "rev-vdW-DF2": -1.59, "r²SCAN+rVV10": -2.27, "optB88-vdW": -1.56, "RPBE": 2.76}, {"member": "NH*, 14 in the cell, or 7.7 a nm²", "rev-vdW-DF2": -1.1, "r²SCAN+rVV10": -1.8, "optB88-vdW": -0.95, "RPBE": 2.61}, {"member": "O*, 14 in the cell, or 7.7 a nm²", "rev-vdW-DF2": -0.97, "r²SCAN+rVV10": -2.17, "optB88-vdW": -0.66, "RPBE": 3.42}], "agreement": {"margin": 0.05, "all methods but RPBE": {"on_each_member's_sign": {"agree": 6, "disagree": 0}, "on_each_pair's_order": {"agree": 14, "disagree": 1}}, "all methods": {"on_each_member's_sign": {"agree": 1, "disagree": 5}, "on_each_pair's_order": {"agree": 13, "disagree": 2}}, "r²SCAN+rVV10 against rev-vdW-DF2": {"on_each_member's_sign": {"agree": 6, "disagree": 0}, "on_each_pair's_order": {"agree": 14, "disagree": 1}, "mean_difference": -0.752, "mean_absolute_difference_as_percent_of_the_mean_size": 35.2, "mean_absolute_difference_in_changes_between_members_as_percent_of_their_mean_size": 18.7}, "optB88-vdW against rev-vdW-DF2": {"on_each_member's_sign": {"agree": 6, "disagree": 0}, "on_each_pair's_order": {"agree": 15, "disagree": 0}, "mean_difference": 0.2, "mean_absolute_difference_as_percent_of_the_mean_size": 9.4, "mean_absolute_difference_in_changes_between_members_as_percent_of_their_mean_size": 9.2}, "RPBE against rev-vdW-DF2": {"on_each_member's_sign": {"agree": 1, "disagree": 5}, "on_each_pair's_order": {"agree": 14, "disagree": 1}, "mean_difference": 3.74, "mean_absolute_difference_as_percent_of_the_mean_size": 175.1, "mean_absolute_difference_in_changes_between_members_as_percent_of_their_mean_size": 50.4}}}]}